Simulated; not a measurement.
{"series": "AlN with 4 X on cation sites and 4 Ti on cation sites, in a cell of 48 formula units, as a film at +2% strain", "what_changes": "the element X", "about": "These values are gathered from the members' own records, and the series may have further members that aren't given here. A pair of members is compared in the methods that have both. The methods disagree on it if two put it in opposite orders, each by more than any stated margin, and it's otherwise too close to tell if one is within that margin. Signs are counted likewise. A percentage is null where the mean size is within the margin. Agreement between methods doesn't show that they're right.", "quantities": [{"quantity": "the wurtzite phase's gap, in eV", "methods_and_checks": ["DFT, from structures that the learned potential PET-MAD proposed. Each semilocal functional has its own relaxations, and any other method is a single point on those of r²SCAN+rVV10. A film is a bulk cell, strained from its own composition's stress-free wurtzite phase. The gap counts a defect's level. The nearest checks against measurements follow. The HSE06 gap, against AlScN, AlBN, AlYN and ZnMgO films: 12% off on 13 values (mark 10%); the changes are 39% off; 7 of 8 go the right way. This missed our marks."], "members": [{"member": "Mg", "r²SCAN+rVV10": 2.16, "r²SCAN": 2.16, "PBEsol": 1.86, "LDA": 1.85, "HSE06": 3.09}, {"member": "Ca", "r²SCAN+rVV10": 1.97, "r²SCAN": 1.97, "PBEsol": 1.72, "LDA": 1.69, "HSE06": 2.95}, {"member": "Zn", "r²SCAN+rVV10": 1.94, "r²SCAN": 1.95, "PBEsol": 1.68, "LDA": 1.66, "HSE06": 2.9}], "agreement": {"margin": 0.03, "all methods": {"on_each_member's_sign": {"agree": 3, "disagree": 0}, "on_each_pair's_order": {"agree": 2, "disagree": 0, "too_close_to_tell": 1}}, "r²SCAN against r²SCAN+rVV10": {"on_each_member's_sign": {"agree": 3, "disagree": 0}, "on_each_pair's_order": {"agree": 2, "disagree": 0, "too_close_to_tell": 1}, "mean_difference": 0.00333, "mean_absolute_difference_as_percent_of_the_mean_size": 0.2, "mean_absolute_difference_in_changes_between_members_as_percent_of_their_mean_size": 4.5}, "PBEsol against r²SCAN+rVV10": {"on_each_member's_sign": {"agree": 3, "disagree": 0}, "on_each_pair's_order": {"agree": 2, "disagree": 0, "too_close_to_tell": 1}, "mean_difference": -0.27, "mean_absolute_difference_as_percent_of_the_mean_size": 13.3, "mean_absolute_difference_in_changes_between_members_as_percent_of_their_mean_size": 22.7}, "LDA against r²SCAN+rVV10": {"on_each_member's_sign": {"agree": 3, "disagree": 0}, "on_each_pair's_order": {"agree": 2, "disagree": 0, "too_close_to_tell": 1}, "mean_difference": -0.29, "mean_absolute_difference_as_percent_of_the_mean_size": 14.3, "mean_absolute_difference_in_changes_between_members_as_percent_of_their_mean_size": 13.6}, "HSE06 against r²SCAN+rVV10": {"on_each_member's_sign": {"agree": 3, "disagree": 0}, "on_each_pair's_order": {"agree": 2, "disagree": 0, "too_close_to_tell": 1}, "mean_difference": 0.957, "mean_absolute_difference_as_percent_of_the_mean_size": 47.3, "mean_absolute_difference_in_changes_between_members_as_percent_of_their_mean_size": 22.7}}}, {"quantity": "the barrier to uniform reversal by the layered hexagonal structure, in meV per formula unit", "methods_and_checks": ["DFT, from structures that the learned potential PET-MAD proposed. Each semilocal functional has its own relaxations, and any other method is a single point on those of r²SCAN+rVV10. A film is a bulk cell, strained from its own composition's stress-free wurtzite phase. A barrier is its top over the starting state, so it leaves out the larger climb from any lower structure on the way. Barriers have no measured values. The nearest checks against measurements follow, for r²SCAN+rVV10. The steepest slope of a uniform reversal's energy against its polarisation, in stress-free cells, against alloy films' coercive fields: 4.0 times as large on 9 values (mark 50%). This missed our marks. In clamped AlScN it's 6 times. Films switch by nuclei and moving walls. That slope's relative changes, against those of coercive fields: the changes are 39% off; 12 of 14 go the right way. This met our marks."], "members": [{"member": "Mg", "r²SCAN+rVV10": 182.8, "r²SCAN": 191.5, "PBEsol": 152.5, "LDA": 148.1, "HSE06": 182.3}, {"member": "Ca", "r²SCAN+rVV10": 232.7, "r²SCAN": 241.3, "PBEsol": 192.8, "LDA": 189.1, "HSE06": 232.0}, {"member": "Zn", "r²SCAN+rVV10": 221.4, "r²SCAN": 229.8, "PBEsol": 189.5, "LDA": 189.0, "HSE06": 222.1}], "agreement": {"margin": 2.0, "all methods": {"on_each_member's_sign": {"agree": 3, "disagree": 0}, "on_each_pair's_order": {"agree": 2, "disagree": 0, "too_close_to_tell": 1}}, "r²SCAN against r²SCAN+rVV10": {"on_each_member's_sign": {"agree": 3, "disagree": 0}, "on_each_pair's_order": {"agree": 3, "disagree": 0}, "mean_difference": 8.57, "mean_absolute_difference_as_percent_of_the_mean_size": 4.0, "mean_absolute_difference_in_changes_between_members_as_percent_of_their_mean_size": 0.6}, "PBEsol against r²SCAN+rVV10": {"on_each_member's_sign": {"agree": 3, "disagree": 0}, "on_each_pair's_order": {"agree": 3, "disagree": 0}, "mean_difference": -34.0, "mean_absolute_difference_as_percent_of_the_mean_size": 16.0, "mean_absolute_difference_in_changes_between_members_as_percent_of_their_mean_size": 19.2}, "LDA against r²SCAN+rVV10": {"on_each_member's_sign": {"agree": 3, "disagree": 0}, "on_each_pair's_order": {"agree": 2, "disagree": 0, "too_close_to_tell": 1}, "mean_difference": -36.9, "mean_absolute_difference_as_percent_of_the_mean_size": 17.4, "mean_absolute_difference_in_changes_between_members_as_percent_of_their_mean_size": 22.4}, "HSE06 against r²SCAN+rVV10": {"on_each_member's_sign": {"agree": 3, "disagree": 0}, "on_each_pair's_order": {"agree": 3, "disagree": 0}, "mean_difference": -0.167, "mean_absolute_difference_as_percent_of_the_mean_size": 0.3, "mean_absolute_difference_in_changes_between_members_as_percent_of_their_mean_size": 2.8}}}, {"quantity": "the barrier on the lowest free path found, in meV per formula unit", "methods_and_checks": ["DFT, from structures that the learned potential PET-MAD proposed. Each semilocal functional has its own relaxations, and any other method is a single point on those of r²SCAN+rVV10. A film is a bulk cell, strained from its own composition's stress-free wurtzite phase. A barrier is its top over the starting state, so it leaves out the larger climb from any lower structure on the way. On a free path the rows of atoms needn't reverse in step, so its barrier depends on the cell's size. The main method is r²SCAN+rVV10. The other methods have only the saddle that is highest in the main one. Barriers have no measured values. The nearest checks against measurements follow, for r²SCAN+rVV10. The steepest slope of a uniform reversal's energy against its polarisation, in stress-free cells, against alloy films' coercive fields: 4.0 times as large on 9 values (mark 50%). This missed our marks. In clamped AlScN it's 6 times. Films switch by nuclei and moving walls. That slope's relative changes, against those of coercive fields: the changes are 39% off; 12 of 14 go the right way. This met our marks."], "members": [{"member": "Mg", "r²SCAN+rVV10": 71.9, "r²SCAN": 69.5, "PBEsol": 68.7, "LDA": 71.0, "HSE06": 69.4}, {"member": "Ca", "r²SCAN+rVV10": 65.4, "r²SCAN": 62.9, "PBEsol": 62.4, "LDA": 64.6, "HSE06": 62.7}, {"member": "Zn", "r²SCAN+rVV10": 73.0, "r²SCAN": 70.3, "PBEsol": 69.9, "LDA": 72.7, "HSE06": 70.1}], "agreement": {"margin": 2.0, "all methods": {"on_each_member's_sign": {"agree": 3, "disagree": 0}, "on_each_pair's_order": {"agree": 2, "disagree": 0, "too_close_to_tell": 1}}, "r²SCAN against r²SCAN+rVV10": {"on_each_member's_sign": {"agree": 3, "disagree": 0}, "on_each_pair's_order": {"agree": 2, "disagree": 0, "too_close_to_tell": 1}, "mean_difference": -2.53, "mean_absolute_difference_as_percent_of_the_mean_size": 3.6, "mean_absolute_difference_in_changes_between_members_as_percent_of_their_mean_size": 3.9}, "PBEsol against r²SCAN+rVV10": {"on_each_member's_sign": {"agree": 3, "disagree": 0}, "on_each_pair's_order": {"agree": 2, "disagree": 0, "too_close_to_tell": 1}, "mean_difference": -3.1, "mean_absolute_difference_as_percent_of_the_mean_size": 4.4, "mean_absolute_difference_in_changes_between_members_as_percent_of_their_mean_size": 2.6}, "LDA against r²SCAN+rVV10": {"on_each_member's_sign": {"agree": 3, "disagree": 0}, "on_each_pair's_order": {"agree": 2, "disagree": 0, "too_close_to_tell": 1}, "mean_difference": -0.667, "mean_absolute_difference_as_percent_of_the_mean_size": 1.0, "mean_absolute_difference_in_changes_between_members_as_percent_of_their_mean_size": 7.9}, "HSE06 against r²SCAN+rVV10": {"on_each_member's_sign": {"agree": 3, "disagree": 0}, "on_each_pair's_order": {"agree": 2, "disagree": 0, "too_close_to_tell": 1}, "mean_difference": -2.7, "mean_absolute_difference_as_percent_of_the_mean_size": 3.9, "mean_absolute_difference_in_changes_between_members_as_percent_of_their_mean_size": 5.3}}}, {"quantity": "the polarisation that reverses by the layered hexagonal structure, in μC/cm²", "methods_and_checks": ["DFT, from structures that the learned potential PET-MAD proposed. Each semilocal functional has its own relaxations, and any other method is a single point on those of r²SCAN+rVV10. A film is a bulk cell, strained from its own composition's stress-free wurtzite phase. The nearest checks against measurements follow, for r²SCAN+rVV10. The polarisation, against the remanent one of AlScN, AlBN, AlYN, AlGdN, GaScN and ZnMgO films: 7% off on 15 values (mark 10%); the changes are 37% off; 6 of 6 go the right way. This met our marks."], "members": [{"member": "Mg", "r²SCAN+rVV10": 118.4, "r²SCAN": 118.7, "PBEsol": 116.5, "LDA": 117.8}, {"member": "Ca", "r²SCAN+rVV10": 116.7, "r²SCAN": 116.8, "PBEsol": 114.9, "LDA": 116.1}, {"member": "Zn", "r²SCAN+rVV10": 120.4, "r²SCAN": 120.6, "PBEsol": 118.8, "LDA": 120.3}], "agreement": {"margin": 0.3, "all methods": {"on_each_member's_sign": {"agree": 3, "disagree": 0}, "on_each_pair's_order": {"agree": 3, "disagree": 0}}, "r²SCAN against r²SCAN+rVV10": {"on_each_member's_sign": {"agree": 3, "disagree": 0}, "on_each_pair's_order": {"agree": 3, "disagree": 0}, "mean_difference": 0.2, "mean_absolute_difference_as_percent_of_the_mean_size": 0.2, "mean_absolute_difference_in_changes_between_members_as_percent_of_their_mean_size": 5.4}, "PBEsol against r²SCAN+rVV10": {"on_each_member's_sign": {"agree": 3, "disagree": 0}, "on_each_pair's_order": {"agree": 3, "disagree": 0}, "mean_difference": -1.77, "mean_absolute_difference_as_percent_of_the_mean_size": 1.5, "mean_absolute_difference_in_changes_between_members_as_percent_of_their_mean_size": 8.1}, "LDA against r²SCAN+rVV10": {"on_each_member's_sign": {"agree": 3, "disagree": 0}, "on_each_pair's_order": {"agree": 3, "disagree": 0}, "mean_difference": -0.433, "mean_absolute_difference_as_percent_of_the_mean_size": 0.4, "mean_absolute_difference_in_changes_between_members_as_percent_of_their_mean_size": 13.5}}}]}